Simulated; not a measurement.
{"material": "BiBrTe on MoSi₂N₄", "family": "stacked monolayers of unlike semiconductors", "design": {"first": "MoSi2N4", "second": "BiBrTe"}, "what": "The band offsets of one monolayer on another. The barrier for an electron is the second sheet's conduction edge less the first's, and for a hole the first's valence edge less the second's. Where a sheet's two faces are of different elements, the one named last faces the other sheet. A polar sheet's free structure may be given either way up. No sheet's stability was tested. Structures are Cartesian, in Å.", "method": "The programs are VASP 6.6.1 (our patched build r9) and our DFT code, both without spin polarisation. Each free sheet is relaxed in r²SCAN+rVV10 in VASP, within its structure type, after a rough relaxation in PBEsol. Its band edges against the vacuum are from HSE06 in VASP, plus a shift by spin–orbit coupling. Its r²SCAN edges, which are given for comparison, are also VASP's, without the coupling. For MoSi₂N₄, the spin–orbit shift is from r²SCAN in VASP. For BiBrTe, the spin–orbit shift is the difference between HSE06's bands with and without the coupling, in our DFT code. That sheet's bands are then interpolated onto a finer k-mesh, with the help of r²SCAN's bands with the coupling, also from our DFT code. The rise in the vacuum level across BiBrTe is from HSE06 in VASP, plus what the coupling adds to it in our DFT code's HSE06. A slightly strained common cell gives the spacing, the binding and the dipole that joining makes, which is added to the offsets. The stack is relaxed in r²SCAN+rVV10 in VASP, with no dipole correction. Its binding and dipole are from single points in r²SCAN+rVV10 in our DFT code, with a dipole correction and without spin–orbit coupling. The common cell stands for a twisted or incommensurate stack, on which the spacing and binding depend. The sheets' mixing of states and screening of each other are left out, as are excitons, and an alloy is one ordered cell. The check against measurements used only VASP, with spin–orbit shifts from r²SCAN, so the steps in our DFT code are untested against measurement.", "check_against_measurements": {"summary": "No barrier for electrons was scored against a measurement in this family. Five between dichalcogenides of Mo, W or Pt were missed by 0.07 eV on average (Baranowski 2017, Li 2021, Catanzaro 2023, Zhao 2024, Zhang 2025). The one that was found for another sheet, from MoS₂ into BN, is converted from two measurements for holes that disagree (Xing 2020, Huberich 2026), and the calculation is 1.3 eV under their mean. The barrier for holes failed its check, mostly through doubtful measurements that it missed by up to 2.8 eV, as from WSe₂ into SnS₂ (Zribi 2019). It was 0.4 to 0.5 eV too small into BN from three dichalcogenides (Ulstrup 2019, Sushko 2020, Magorrian 2022), and 0.4 too large from MoSe₂ into PbI₂ (Xiao 2020). From WS₂ into GaS it is 0.97 eV, against 0.58 for stoichiometric GaS and 0.92 for a sulphur-poor film (Lu 2021). The least change below is a guess from those misses. No binding energy was checked.", "properties": {"barrier for electrons": {"bar": "unchecked", "least_change_taken_as_resolved": "0.6 eV"}}, "failed": {"barrier for holes": "an error in a change of 1.12 eV, against a bar of 0.35 and 1.07 for predicting no change, mostly through three doubtful measurements among nine"}}, "caution": "Some of these results are doubtful; see the notes after them.", "first": {"name": "MoSi2N4", "formula": "MoSi2N4", "structure_type": "seven planes, like MoSi₂N₄", "edges_against_the_facing_vacuum_eV": {"r2SCAN": {"valence": -5.444, "conduction": -3.516}, "HSE06": {"valence": -5.892, "conduction": -3.493}, "HSE06_with_spin_orbit_shift": {"valence": -5.893, "conduction": -3.497}}, "edges_in_this_cell's_zone": ["Γ", "K"], "gap_eV": 2.396, "least_direct_gap_eV": 2.538, "vacuum_rise_from_far_to_facing_side_eV": -0.0, "before_relaxing": {"symbols": ["N", "Si", "N", "Mo", "N", "Si", "N"], "cell": [[2.9484, 0.0, 0.0], [-1.4742, 2.553389, 0.0], [0.0, 0.0, 21.283563]], "positions": [[1.4742, 0.85113, 7.0], [0.0, 1.70226, 7.643982], [0.0, 1.70226, 9.463982], [0.0, 0.0, 10.641782], [0.0, 1.70226, 11.819581], [0.0, 1.70226, 13.639581], [1.4742, 0.85113, 14.283563]]}, "relaxed": {"symbols": ["N", "Si", "N", "Mo", "N", "Si", "N"], "cell": [[2.891217, 0.0, 0.0], [-1.445609, 2.503867, 0.0], [0.0, 0.0, 20.957404]], "positions": [[1.445609, 0.834622, 7.0], [0.0, 1.669245, 7.495911], [0.0, 1.669245, 9.231317], [0.0, -0.0, 10.478702], [0.0, 1.669245, 11.726088], [0.0, 1.669245, 13.461494], [1.445609, 0.834622, 13.957404]]}}, "second": {"name": "BiBrTe", "formula": "BiTeBr", "structure_type": "octahedra, like CdI₂", "edges_against_the_facing_vacuum_eV": {"r2SCAN": {"valence": -5.971, "conduction": -3.974}, "HSE06": {"valence": -6.179, "conduction": -3.907}, "HSE06_with_spin_orbit_shift": {"valence": -5.849, "conduction": -4.624}}, "edges_in_this_cell's_zone": ["0.24 Å⁻¹ from Γ", "Γ"], "gap_eV": 1.226, "least_direct_gap_eV": 1.325, "vacuum_rise_from_far_to_facing_side_eV": -1.069, "before_relaxing": {"symbols": ["Br", "Bi", "Te"], "cell": [[4.0326, 0.0, 0.0], [-2.0163, 3.492334, 0.0], [0.0, 0.0, 17.483081]], "positions": [[0.0, 2.328223, 7.0], [0.0, 0.0, 8.591157], [2.0163, 1.164111, 10.483081]]}, "relaxed": {"symbols": ["Br", "Bi", "Te"], "cell": [[4.280194, 0.0, 0.0], [-2.140097, 3.706757, 0.0], [0.0, 0.0, 17.579722]], "positions": [[-0.0, 2.471171, 7.0], [-0.0, 0.0, 8.828595], [2.140097, 1.235586, 10.579722]]}}, "alignment": "type I, with both carriers lowest in BiBrTe", "barriers_from_first_into_second_eV": {"electron": -1.009, "hole": -0.162}, "stack": {"principal_strains": [[-0.0065, -0.0065], [0.0066, 0.0066]], "spacing_A": 3.555, "rigid_binding_meV_per_A2": 14.09, "rise_of_second_sheet_by_the_dipole_eV": 0.118, "before_relaxing": {"symbols": ["N", "Si", "N", "Mo", "N", "Si", "N", "N", "Si", "N", "Mo", "N", "Si", "N", "N", "Si", "N", "Mo", "N", "Si", "N", "N", "Si", "N", "Mo", "N", "Si", "N", "N", "Si", "N", "Mo", "N", "Si", "N", "N", "Si", "N", "Mo", "N", "Si", "N", "N", "Si", "N", "Mo", "N", "Si", "N", "N", "Si", "N", "Mo", "N", "Si", "N", "N", "Si", "N", "Mo", "N", "Si", "N", "Br", "Bi", "Te", "Br", "Bi", "Te", "Br", "Bi", "Te", "Br", "Bi", "Te"], "cell": [[8.617206, 0.0, 0.0], [-4.308604, 7.462718, 0.0], [0.0, 0.0, 27.822126]], "positions": [[1.436202, 0.829191, 7.0], [0.0, 1.658382, 7.495911], [0.0, 1.658382, 9.231317], [0.0, 0.0, 10.478702], [0.0, 1.658382, 11.726088], [0.0, 1.658382, 13.461494], [1.436202, 0.829191, 13.957404], [0.0, 3.316763, 7.0], [-1.436201, 4.145955, 7.495911], [-1.436201, 4.145955, 9.231317], [-1.436201, 2.487573, 10.478702], [-1.436201, 4.145955, 11.726088], [-1.436201, 4.145955, 13.461494], [0.0, 3.316763, 13.957404], [-1.436201, 5.804336, 7.0], [-2.872402, 6.633528, 7.495911], [-2.872402, 6.633528, 9.231317], [-2.872403, 4.975146, 10.478702], [-2.872402, 6.633528, 11.726088], [-2.872402, 6.633528, 13.461494], [-1.436201, 5.804336, 13.957404], [4.308603, 0.829191, 7.0], [2.872402, 1.658382, 7.495911], [2.872402, 1.658382, 9.231317], [2.872402, 0.0, 10.478702], [2.872402, 1.658382, 11.726088], [2.872402, 1.658382, 13.461494], [4.308603, 0.829191, 13.957404], [2.872402, 3.316763, 7.0], [1.436201, 4.145955, 7.495911], [1.436201, 4.145955, 9.231317], [1.436201, 2.487573, 10.478702], [1.436201, 4.145955, 11.726088], [1.436201, 4.145955, 13.461494], [2.872402, 3.316763, 13.957404], [1.436201, 5.804336, 7.0], [-1e-06, 6.633528, 7.495911], [-1e-06, 6.633528, 9.231317], [-1e-06, 4.975146, 10.478702], [-1e-06, 6.633528, 11.726088], [-1e-06, 6.633528, 13.461494], [1.436201, 5.804336, 13.957404], [7.181005, 0.829191, 7.0], [5.744804, 1.658382, 7.495911], [5.744804, 1.658382, 9.231317], [5.744804, 0.0, 10.478702], [5.744804, 1.658382, 11.726088], [5.744804, 1.658382, 13.461494], [7.181005, 0.829191, 13.957404], [5.744804, 3.316763, 7.0], [4.308603, 4.145955, 7.495911], [4.308603, 4.145955, 9.231317], [4.308603, 2.487573, 10.478702], [4.308603, 4.145955, 11.726088], [4.308603, 4.145955, 13.461494], [5.744804, 3.316763, 13.957404], [4.308603, 5.804336, 7.0], [2.872401, 6.633528, 7.495911], [2.872401, 6.633528, 9.231317], [2.872401, 4.975146, 10.478702], [2.872401, 6.633528, 11.726088], [2.872401, 6.633528, 13.461494], [4.308603, 5.804336, 13.957404], [0.309999, 2.657573, 20.822126], [-1.844302, 3.901359, 18.993531], [6.772904, 1.413786, 17.242404], [4.618602, 2.657573, 20.822126], [2.464301, 3.901359, 18.993531], [2.464302, 1.413786, 17.242404], [-1.844303, 6.388932, 20.822126], [0.31, 0.17, 18.993531], [4.618603, 5.145145, 17.242404], [2.4643, 6.388932, 20.822126], [4.618603, 0.17, 18.993531], [0.31, 5.145145, 17.242404]]}, "relaxed": {"symbols": ["N", "Si", "N", "Mo", "N", "Si", "N", "N", "Si", "N", "Mo", "N", "Si", "N", "N", "Si", "N", "Mo", "N", "Si", "N", "N", "Si", "N", "Mo", "N", "Si", "N", "N", "Si", "N", "Mo", "N", "Si", "N", "N", "Si", "N", "Mo", "N", "Si", "N", "N", "Si", "N", "Mo", "N", "Si", "N", "N", "Si", "N", "Mo", "N", "Si", "N", "N", "Si", "N", "Mo", "N", "Si", "N", "Br", "Bi", "Te", "Br", "Bi", "Te", "Br", "Bi", "Te", "Br", "Bi", "Te"], "cell": [[8.617206, 0.0, 0.0], [-4.308604, 7.462718, 0.0], [0.0, 0.0, 28.092682]], "positions": [[1.436165, 0.829175, 7.000034], [-3.1e-05, 1.658383, 7.500099], [-3.9e-05, 1.658403, 9.234234], [6e-06, 6e-06, 10.484034], [3.7e-05, 1.658664, 11.735133], [-3.4e-05, 1.658137, 13.46562], [1.434863, 0.828451, 13.967381], [-4.2e-05, 3.316757, 7.000007], [-1.436235, 4.145954, 7.500121], [-1.436215, 4.145951, 9.234315], [-1.436287, 2.487624, 10.484362], [-1.436155, 4.146, 11.736542], [-1.436268, 4.145925, 13.468312], [-1.7e-05, 3.315949, 13.971056], [-1.436239, 5.804319, 7.0], [-2.87243, 6.633513, 7.500098], [-2.8724, 6.633472, 9.234235], [-2.872413, 4.975063, 10.484371], [-2.872153, 6.633437, 11.73515], [-2.872629, 6.633617, 13.465644], [-1.436913, 5.804746, 13.971107], [4.308558, 0.829175, 7.000116], [2.872352, 1.658371, 7.500154], [2.87234, 1.658342, 9.234351], [2.872425, 3.5e-05, 10.484433], [2.872412, 1.658402, 11.736761], [2.872294, 1.658335, 13.468768], [4.309095, 0.828903, 13.971284], [2.872361, 3.316751, 7.000128], [1.436148, 4.145947, 7.500127], [1.436113, 4.14594, 9.234323], [1.436235, 2.487576, 10.484429], [1.436063, 4.145903, 11.736318], [1.436188, 4.145959, 13.46797], [2.872382, 3.317329, 13.9713], [1.436155, 5.80432, 7.000086], [-4.9e-05, 6.6335, 7.50013], [-5.4e-05, 6.633452, 9.234312], [-4.4e-05, 4.975128, 10.484525], [-0.000126, 6.633451, 11.736316], [-8e-06, 6.633511, 13.467956], [1.437434, 5.805063, 13.96802], [7.180964, 0.829183, 7.000068], [5.744763, 1.658382, 7.500161], [5.744759, 1.658377, 9.234324], [5.744664, 1.6e-05, 10.484241], [5.744642, 1.658498, 11.735955], [5.744844, 1.658272, 13.467424], [7.181681, 0.828108, 13.96377], [5.744764, 3.316755, 7.000091], [4.308569, 4.145943, 7.500146], [4.308582, 4.145921, 9.234329], [4.308527, 2.48753, 10.484519], [4.308611, 4.145779, 11.735979], [4.308558, 4.145982, 13.467471], [5.744719, 3.316702, 13.97097], [4.308563, 5.804318, 7.000075], [2.872358, 6.633512, 7.500111], [2.872332, 6.633482, 9.234169], [2.872347, 4.975036, 10.48425], [2.872188, 6.633416, 11.734003], [2.872523, 6.633605, 13.464111], [4.307986, 5.805491, 13.963865], [0.310949, 2.657096, 21.092652], [-1.844784, 3.901143, 19.267667], [6.771996, 1.415512, 17.524253], [4.618568, 2.657494, 21.092682], [2.464705, 3.901007, 19.267751], [2.465562, 1.414444, 17.523545], [-1.844196, 6.38989, 21.092653], [0.310085, 0.170076, 19.267593], [4.619704, 5.143368, 17.524216], [2.465269, 6.389404, 21.092449], [4.618486, 0.170596, 19.267432], [0.309148, 5.144588, 17.522615]]}}, "notes_on_the_results": {"warnings": ["One barrier is too near zero for this method to settle the type of alignment.", "MoSi₂N₄ isn't polar when free, but distorts in the stack. By our DFT code's single point on that sheet alone, the vacuum level then rises by 0.04 eV across it (3% of the smaller gap), from the first sheet's side to the second's. The dipole and the barriers leave that step out. It may be an artefact of relaxing a polar stack with no dipole correction."]}, "run_times": ["HSE06 bands of a free sheet in our DFT code, on 12×12 k-points (3 atoms): 24 s on 16 vCPUs (Intel Xeon).", "HSE06 bands of a free sheet with spin–orbit coupling in our DFT code, on 12×12 k-points (3 atoms): 322 s on 16 vCPUs (AMD EPYC).", "r²SCAN bands of a free sheet with spin–orbit coupling in our DFT code, on 24×24 k-points (3 atoms): 55 s on 16 vCPUs (Intel Xeon).", "single point in r²SCAN+rVV10, in our DFT code, 3 runs (12 to 75 atoms): 18 to 109 s each on 8 vCPUs (AMD EPYC, Intel Xeon)."]}